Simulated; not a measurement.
{"formula": "Bi2MnRuO8", "space_group": "Cmmm", "property": "electric field gradients and quadrupole couplings", "method": {"name": "r²SCAN+U (U = 1.7 eV on Mn)", "program": "dft", "known_error": "In our tests on 74 crystals, none a known magnet or with a U, 83 quadrupole couplings lay typically 10% from the measured ones, but small ones can be far off, and in four salts with nearly degenerate d orbitals Fe's Mössbauer splittings were mostly 1.6 to 3 times too large."}, "notes": ["The gradients are for atoms at rest. Vzz is the tensor's principal value of largest size. A coupling is the size of eQVzz/h, for the isotope's tabulated quadrupole moment Q (Stone, IAEA, INDC(NDS)-0833, 2021, and for Bi arXiv:2503.19488). A site's number counts its element's sites in the structure's order. The gradients are calculated with harder PAW data than usual, which can change the gradients at elements other than Bi by about a tenth.", "Spin–orbit coupling is left out, which can move the gradients at and beside Bi. In our tests it moved some heavy elements' by next to nothing, and Bi's in Bi₂Se₃ by over half.", "The gradients are those of the magnetic state, whose order, uneven filling of the orbitals or slight distortion can give a site a gradient or an asymmetry that the structure's symmetry forbids. Where it makes a site's atoms differ, the largest is given. An NQR line leaves out the hyperfine field of that order, which would split it.", "The remaining notes are on the crystal's structure and ground state.", "The magnetic orders were compared without spin–orbit coupling, which is strong on Ru, and can change which is lowest.", "r²SCAN+U can choose the wrong magnetic order, or give one to a crystal that really has none."], "caution": "Some of these results are doubtful; see the notes after them.", "structure": {"cell": {"a": 6.654, "b": 6.71, "c": 6.709}, "sites": [["Bi", "4k", 0, 0, 0.2491], ["Mn", "2b", 0.5, 0, 0], ["Ru", "2c", 0.5, 0, 0.5], ["O", "4g", 0.2081, 0, 0], ["O", "4h", 0.2103, 0, 0.5], ["O", "8n", 0, 0.3193, 0.2618]], "relaxed_in": "r²SCAN+U (U = 1.7 eV on Mn)", "starting_structure": "a calculated one from the Alexandria database"}, "values": {"sites": {"Bi": {"Vzz_1e21_V_per_m2": -20.1, "asymmetry": 0.92, "Vzz_axis": "along b (towards a neighbouring O)", "isotope": "209Bi", "quadrupole_coupling_size_MHz": 205, "highest_NQR_line_MHz": 31.7}, "Mn": {"Vzz_1e21_V_per_m2": 0.65, "asymmetry": 0.66, "isotope": "55Mn", "quadrupole_coupling_size_MHz": 5.19, "highest_NQR_line_MHz": 1.45}, "Ru": {"Vzz_1e21_V_per_m2": -4.86, "asymmetry": 0.53, "isotope": "101Ru", "quadrupole_coupling_size_MHz": 54.0, "highest_NQR_line_MHz": 15.4}, "O1": {"Vzz_1e21_V_per_m2": -11.5, "asymmetry": 0.26, "isotope": "17O", "quadrupole_coupling_size_MHz": 7.12, "highest_NQR_line_MHz": 2.11}, "O2": {"Vzz_1e21_V_per_m2": -10.9, "asymmetry": 0.12, "isotope": "17O", "quadrupole_coupling_size_MHz": 6.72, "highest_NQR_line_MHz": 2.01}, "O3": {"Vzz_1e21_V_per_m2": -10.7, "asymmetry": 0.78, "isotope": "17O", "quadrupole_coupling_size_MHz": 6.61, "highest_NQR_line_MHz": 1.81}}}, "ground_state": {"method": "r²SCAN+U", "program": "dft", "energy_above_hull_meV_per_atom": 141, "magnetic_order": "antiferromagnetic", "kind_of_order_is_decided_in_this_method": false}, "notes_on_the_results": {"notes": ["By Löwdin's projections, Bi's p orbital along the axis of Vzz holds 0.56 electrons, and the two across it 0.53 each on average. These counts move charge from anions to cations, so they compare only between sites with like neighbours, and to about 0.03 electron. In our tests an imbalance of under 0.2 electron followed the gradient poorly.", "At Mn, Ru, O1, O2 and O3, a coarser mesh of k-points may change the gradient by up to a quarter, or by 0.04 × 10²¹ V/m² where it is small.", "Where the asymmetry is near 1, Vzz's sign and axis say little.", "The remaining notes are on the crystal's structure and ground state.", "The electrons with a U may settle in several states, and this is the lowest that a search found in this cell.", "The crystal comes out as a metal with its U, which suits insulators: a U favours moments, and an order of charges or orbitals that would open a gap can be missed."]}, "run_times": {"this_property": ["r²SCAN+U single point with electric field gradients, 2 runs (24 atoms, spin-polarised, 800 eV cutoff): 61 s (288 k-points) and 2.9 min (640 k-points) on 16 vCPUs (AMD EPYC).", "r²SCAN+U single point (24 atoms, 288 k-points, spin-polarised): 50 s on 16 vCPUs (AMD EPYC).", "Together these used 76 vCPU-minutes."]}}